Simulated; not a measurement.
{"formula": "AlTa3Te6", "space_group": "Pnma", "property": "band gap", "method": {"name": "HSE06, without phonons or spin–orbit coupling", "program": "dft", "known_error": "In our tests HSE06 closed several narrow gaps, of up to 0.3 eV, and an optical one of 0.75 eV. A zero can also be false where the real crystal has a lower symmetry."}, "notes": ["The calculation keeps the crystal's symmetry, so it could miss a gap that needs orbitals or charges to order, or atoms to pair."], "values": {"band_gap_eV": 0.0, "band_gap_with_spin_orbit_eV": null}, "structure": {"cell": {"a": 6.455, "b": 14.096, "c": 11.683}, "sites": [["Al", "4c", 0.0717, 0.25, 0.0744], ["Ta", "4c", 0.1663, 0.25, 0.8336], ["Ta", "4c", 0.1861, 0.25, 0.5359], ["Ta", "4c", 0.4687, 0.25, 0.1859], ["Te", "8d", 0.1494, 0.6225, 0.4959], ["Te", "8d", 0.1521, 0.6165, 0.1811], ["Te", "8d", 0.2057, 0.6205, 0.844]], "relaxed_in": "r²SCAN+rVV10", "starting_structure": "a guess, made by putting other elements into another crystal's structure, and relaxing or resizing it with learned potentials"}, "ground_state": {"method": "r²SCAN+rVV10", "program": "dft", "energy_above_hull_meV_per_atom": 7, "band_gap_eV": 0.0, "band_gap_with_spin_orbit_eV": 0.0, "magnetic_order": "none"}, "notes_on_the_results": {"notes": ["HSE06 with spin–orbit coupling wasn't run, since it would probably need more memory than a run is given here."]}, "run_times": {"this_property": ["HSE06 single point with band energies (40 atoms, 6 k-points, bands at 10 k-points): 60 s on 32 vCPUs (AMD EPYC).", "HSE06 single point (40 atoms, 6 k-points): 24 s on 32 vCPUs (AMD EPYC).", "Together these used 45 vCPU-minutes."]}}